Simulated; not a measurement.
{"title": "Selective deposition: binding and first reactions of Si₂Cl₆ [hexachlorodisilane] on Si(100)-(2×1), with one H on each dimer atom", "notation": "A star marks what is bound to the surface. SiCl₃ is trichlorosilyl.", "series": [{"series": "Selective deposition: Si₂Cl₆ [hexachlorodisilane] on each surface", "what_changes": "the surface"}, {"series": "Selective deposition: each precursor on Si(100)-(2×1), with one H on each dimer atom", "what_changes": "the precursor"}], "method": {"slab": "The slab was cut from the bulk crystal, with 7 atomic layers and an H-capped back. The lowest 2 layers and their H are held. For this record DFT relaxed all but the 32 held atoms of the slab's 80 (Si₅₆H₂₄), in a periodic cell of 10.87 by 10.87 Å at 90° (1.18 nm²) that is 30 Å high.", "dft": "Plane-wave PAW DFT, with a cutoff of 510 eV (around which the plane waves fade out), a 2×2 mesh of k-points shifted from Γ by 0.5 and 0.5 of a step, Gaussian smearing of 0.01 eV and a dipole correction. Each gas is one molecule in a box, at the same cutoff. Structures were converged on r²SCAN+rVV10's own forces, to 0.03 eV/Å unless a doubt says otherwise, by our optimiser, in which a learned potential only chooses the next point. Each energy is then a single point with a search for lower electronic states, magnetic ones included. The values in HSE06-D3(BJ), optB88-vdW, rev-vdW-DF2 and ωB97M-V are such single points on r²SCAN+rVV10's structures, and not those methods' own minima or saddles.", "search_for_poses": "Poses of the whole molecule were proposed by the learned potential PET-MAD-S 1.6.0 and another learned potential, from 240 starts and by brief heating. DFT relaxed 6 of the lowest. The bound state is the lowest that stayed whole, of those and of the reactions' own starts, and a lower one may exist.", "search_for_reactions": "The sorts of reaction were chosen by rule, from the molecule's groups and the face's sites. Each was searched with the potential PET-MAD (PET-MAD-S 1.6, learned from r²SCAN without spin), with D3(BJ) added, from many docked starts at a few sites of each kind and from the lowest poses, by climbing from half-made bonds and by driving them. A second search with a learned potential proposed further paths. DFT followed the likeliest paths of the likeliest sorts, going by their tops and by how firmly their products are held. A product is its own path's, and a lower one may lie at another site. A saddle has a negative curvature in DFT, and was followed down on both sides. No barrier was searched for between the gas, the bound state and a path's own start. A lower path, or another reaction altogether, may exist.", "warnings": "The optimiser's points go through the program's interface for dynamics, which can warn of a trajectory's energy whenever the search jumps to an unrelated structure. A real change of electronic state at a given structure shows against its single point, and is then listed as a doubt.", "states": "All of these are r²SCAN+rVV10's, unless a key names another method. An atom's number is its place in the cell, and a bonded neighbour is any atom within about 1.3 times the sum of the covalent radii, which at a saddle can be a mere contact. Energies count from the surface before the step, with any arriving gas far away. An imaginary wavenumber is from DFT's curvature along a direction that the optimiser's model gave, so its size is a lower limit. Bader's charges are left out where their basins were doubtful, and on a slab with covalent bonds between like atoms, where their signs can mislead. Löwdin's are on another scale, and are too positive by the electrons that their orbitals miss, as their mean shows. A slab's gap and edges are those of the whole thin slab at its k-points, surface states and underside included, so they aren't the material's own. Those points omit Γ, so they can overstate even the slab's gap, and serve only to compare states. Where a molecule has no bound empty level, its LUMO is a state of its box. The dipole is the whole cell's, and is positive where its positive end is on top. Lists of vibrations hold the other atoms still, and so can give a smaller imaginary one. Positions are those of the molecule and the atoms that hold it, with the vacuum along +z."}, "known_errors": ["This method's transition states missed our check against measurements: r²SCAN+rVV10 put 18 of 19, mostly of small molecules on silicon and metals, lower against the gas than experiments do, and was off by 0.38 eV on average (76% of their mean size, or 3.7 decades in a rate at 250 °C), and rev-vdW-DF2 by 0.30 eV (59%). A second check judged r²SCAN+rVV10's mean errors by pass marks that we fixed beforehand. Its measurements are mostly of small molecules, and its desorptions mostly of weakly bound ones, near 200 K. The 55 free-energy barriers to desorption from metals were 22% off, mostly too high, which passes, but is no better than guessing one value for all (rev-vdW-DF2 was 30% off, mostly too low, and misses). Without Au and Ag r²SCAN+rVV10's error is 32%, which would miss. The 31 on bare oxides and graphite were 18% off, which passes (rev-vdW-DF2 was 29% off, and misses). The 20 prefactors of desorption were 1.5 decades off, mostly too high, which only just passes, but is no better than guessing one value for all. The 16 free-energy barriers to a first reaction on metals were 26% off, mostly too low, which misses (rev-vdW-DF2 was 26% off, mostly too low, and misses). The 14 free-energy barriers to a layer's decomposition on metals were 51% off, mostly too high, which misses, and is no better than guessing one value for all (rev-vdW-DF2 was 50% off, and misses). The worst was four times too high, in a perfect layer that left its fragments no free site, and 3 more layers gave no value. The 10 chances that a precursor reacts at a collision were 4.2 decades off, too high in 8, which misses, and is no better than guessing one value for all (rev-vdW-DF2 was 4.0 decades off, too high in 8, and misses). About half of those references are our estimates from the dose that saturates a face, whereas the calculation is for its best site. The 12 chances that H₂ or CH₄ reacts at a collision with a metal were 1.6 decades off, too high in 12, which passes (rev-vdW-DF2 was 1.0 decades off, too high in 10, and passes). The 43 full layers' densities were 27% off, which misses. On metals the outcome was right for 42 of 43 molecules that react on heating, and 18 of 27 that leave whole, which misses. Another 5 of its slowest cases hadn't ended. No rate was checked for a precursor of Mo, Ru or Hf, on a native oxide, or for any precursor on a layer.", "In r²SCAN+rVV10, 39 bound states moved by 0.02 eV on average (1% of the binding), and by 0.2 eV at most. The tops of 34 fastest reactions moved by 0.11 eV (11% of the barrier): four were lower by 0.1 to 0.5 eV, and three were higher, the worst by 0.8 and 1.2 eV. Once a slower reaction's top fell by 0.5 eV, which made it the fastest. Both searches share their potentials and their rules for sites, so they can miss the same path.", "Outside the rates, energies are electronic ones, extrapolated to no smearing, with no zero-point, thermal or entropy terms and no spin–orbit coupling. They hold for this slab and coverage, and the slab's size wasn't varied for this case.", "The face is one ideal slab, without steps, defects or impurities other than any that its description names, and it carries one such molecule in each cell.", "These are calculated steps on ideal slabs, and no forecast of whether or where a film grows, even where the methods agree. A rule that we built on such steps called 22 of 50 published cases of selective deposition rightly (44%), where always saying “no selectivity” gets 25.", "Our H-terminated Si(100) is taken to keep all its H, but a dimer's loss of H₂ costs only 2.2 eV on average in r²SCAN+rVV10. So a hot face has some bare dimers, whose reactions are left out, and can outweigh those that are given."], "doubts": ["This is the flat monohydride, whereas a wafer that was last cleaned in HF is rougher and richer in H."], "binding": {"value": {"quantity": "adsorption energy, which is negative where it binds. With its sign turned it's the barrier to desorption, if none lies in the way of adsorption", "eV": {"r²SCAN+rVV10": -0.46, "HSE06-D3(BJ)": -0.7, "optB88-vdW": -0.65, "rev-vdW-DF2": -0.46, "ωB97M-V": -0.64}, "agreement": "The slab's 5 methods with dispersion agree on the sign, and span 0.24 eV, or 52% of r²SCAN+rVV10's value."}, "relaxed_poses_above_the_lowest_in_r²SCAN+rVV10_eV": "0.00, 0.00, 0.07, 0.07, 0.08, 0.09. These are the relaxations' own energies, before any search for a lower magnetic state.", "held_by": "no bond or hydrogen bond, going by distances", "shortest_distances_Å": {"its Si to the face's H": 2.76}, "states": {"the surface alone": {"bonded_neighbours_Å": {"H74": "Si50 1.49"}, "loewdin_charges_e": {"H74": -0.04, "mean of all atoms": 0.04}, "gap_eV": {"r²SCAN+rVV10": 1.69, "HSE06-D3(BJ)": 2.12}, "band_edges_from_the_vacuum_eV": {"r²SCAN+rVV10": {"highest_filled": -5.24, "lowest_empty": -3.56}, "HSE06-D3(BJ)": {"highest_filled": -5.49, "lowest_empty": -3.37}}, "dipole_e_Å": 0.04}, "the free molecule": {"bonded_neighbours_Å": {"Si81": "Cl88 2.03, Cl86 2.03, Cl87 2.03, Si83 2.33", "Cl82": "Si83 2.03", "Si83": "Cl85 2.03, Cl84 2.03, Cl82 2.03, Si81 2.33"}, "loewdin_charges_e": {"Si81": 0.91, "Cl82": -0.2, "Si83": 0.91, "mean of all atoms": 0.08}, "homo_lumo_gap_eV": {"r²SCAN+rVV10": 6.07, "HSE06-D3(BJ)": 6.81}}, "the bound molecule": {"bonded_neighbours_Å": {"H74": "Si50 1.49", "Si81": "Cl87 2.04, Cl86 2.04, Cl88 2.04, Si83 2.36", "Cl82": "Si83 2.04", "Si83": "Cl85 2.04, Cl82 2.04, Cl84 2.04, Si81 2.36"}, "loewdin_charges_e": {"H74": -0.1, "Si81": 0.9, "Cl82": -0.2, "Si83": 0.89, "mean of all atoms": 0.04}, "gap_eV": {"r²SCAN+rVV10": 1.68, "HSE06-D3(BJ)": 2.11}, "dipole_e_Å": 0.01}}, "vibrations": {"method": "r²SCAN+rVV10, harmonic, with imaginary wavenumbers written as negative", "moving_atoms": "Cl6Si2", "zero_point_energy_less_the_reactants_eV": 0.01, "wavenumbers_per_cm": [602, 597, 587, 581, 575, 449, 341, 237, 210, 204, 177, 175, 138, 130, 119, 91, 90, 54, 47, 47, 29, 27, 17, 14]}, "positions_Å": "Si50 5.97 7.62 14.91; H74 5.61 7.99 16.31; Si81 6.08 7.51 19.06; Cl82 5.29 10.68 17.49; Si83 4.45 9.14 18.53; Cl84 2.91 8.30 17.48; Cl85 3.68 9.89 20.26; Cl86 7.90 8.05 18.33; Cl87 6.22 7.36 21.09; Cl88 5.54 5.69 18.33"}, "reactions": [{"sort": "a swap of its Cl for the hydrogen of the face's Si–H", "equation": "Si–H* + Si₂Cl₆ → Si–Cl* + SiH(SiCl₃)Cl₂", "reacting_bonds": {"where_the_path's_search_began": "at a SiH bonded to three Si", "bonds_to_form": ["Si55–Cl87", "Si81–H79"], "bonds_to_break": ["Si55–H79"], "bonds_free_to_break_or_stay": ["Si81–Cl87"]}, "outcome": "One saddle was found on the path.", "clusters": "A value “on a cluster” is the slab's in ωB97M-V, plus the named method's less ωB97M-V's on H10Cl6Si6, which is cut from each structure around the reacting atoms, with H on its 8 cut bonds. A gas is its own cluster. Those runs are the DFT code's, all-electron and scalar-relativistic, with the functionals in x2c-TZVPPall with added diffuse functions, and with no counterpoise correction. CCSD(T) is on restricted Hartree–Fock orbitals, with a frozen core and frozen natural orbitals, in x2c-TZVPPall, and MP2 adds the step to x2c-QZVPPall with diffuse functions, without extrapolating. Whatever the cluster leaves out, such as most of a molecule's binding by dispersion, stays the hybrid's. As a test of the cut, the change from r²SCAN+rVV10 to ωB97M-V in the barrier differs by 0.01 eV between cluster and slab, or 1% of that value.", "values": [{"quantity": "barrier, from the bound molecule to the highest saddle", "eV": {"r²SCAN+rVV10": 1.5, "HSE06-D3(BJ)": 1.49, "optB88-vdW": 1.4, "rev-vdW-DF2": 1.35, "ωB97M-V": 1.7}, "agreement": "The slab's 5 methods with dispersion span 0.35 eV, or 23% of r²SCAN+rVV10's value."}, {"quantity": "energy of the highest saddle, from the reactants apart", "eV": {"r²SCAN+rVV10": 1.04, "CCSD(T) on a cluster": 1.15, "HSE06-D3(BJ)": 0.8, "optB88-vdW": 0.75, "rev-vdW-DF2": 0.89, "ωB97M-V": 1.05}, "agreement": "The slab's 5 methods with dispersion agree on the sign, and span 0.30 eV, or 29% of r²SCAN+rVV10's value."}, {"quantity": "reaction energy with all the products on the surface, from the reactants apart", "eV": {"r²SCAN+rVV10": -0.34, "CCSD(T) on a cluster": -0.45, "HSE06-D3(BJ)": -0.58, "optB88-vdW": -0.56, "rev-vdW-DF2": -0.38, "ωB97M-V": -0.49}, "agreement": "The slab's 5 methods with dispersion agree on the sign, and span 0.24 eV, or 71% of r²SCAN+rVV10's value."}, {"quantity": "reaction energy with the by-product in the gas, from the reactants apart", "eV": {"r²SCAN+rVV10": 0.04, "CCSD(T) on a cluster": 0.02, "HSE06-D3(BJ)": -0.03, "optB88-vdW": -0.04, "rev-vdW-DF2": -0.01, "ωB97M-V": 0.01}, "agreement": "The slab's 5 methods with dispersion disagree on the sign, and span 0.08 eV, about a value near zero."}, {"quantity": "desorption energy of the by-product, which includes the surface's relaxation afterwards, with no barrier searched for", "eV": {"r²SCAN+rVV10": 0.38, "CCSD(T) on a cluster": 0.47, "HSE06-D3(BJ)": 0.55, "optB88-vdW": 0.52, "rev-vdW-DF2": 0.37, "ωB97M-V": 0.5}, "agreement": "The slab's 5 methods with dispersion agree on the sign, and span 0.18 eV, or 47% of r²SCAN+rVV10's value."}], "states": [{"state": "the path's start", "is": "a minimum", "energy_eV": -0.4, "lengths_Å": {"Si55–Cl87": 4.14, "Si81–H79": 4.27, "Si55–H79": 1.49, "Si81–Cl87": 2.04}, "bonded_neighbours_Å": {"Si55": "H79 1.49, Si42 2.35, Si47 2.36, Si54 2.40", "H79": "Si55 1.49", "Si81": "Cl86 2.03, Cl88 2.03, Cl87 2.04, Si83 2.33", "Cl87": "Si81 2.04"}, "loewdin_charges_e": {"Si55": 0.15, "H79": -0.05, "Si81": 0.9, "Cl87": -0.19, "mean of all atoms": 0.04}, "gap_eV": {"r²SCAN+rVV10": 1.68, "HSE06-D3(BJ)": 2.12}, "dipole_e_Å": 0.07}, {"state": "the saddle", "is": "a saddle", "energy_eV": 1.04, "lengths_Å": {"Si55–Cl87": 2.65, "Si81–H79": 1.59, "Si55–H79": 1.68, "Si81–Cl87": 2.39}, "angles_deg": {"H79–Si55–Cl87": 67, "Si81–Cl87–Si55": 74, "Si55–H79–Si81": 137, "Cl87–Si81–H79": 76}, "imaginary_wavenumber_per_cm": 141, "bonded_neighbours_Å": {"Si55": "H79 1.68, Si42 2.34, Si47 2.35, Si54 2.43, Cl87 2.65", "H79": "Si81 1.59, Si55 1.68", "Si81": "H79 1.59, Cl88 2.05, Cl86 2.11, Cl87 2.39, Si83 2.34", "Cl87": "Si81 2.39, Si55 2.65"}, "loewdin_charges_e": {"Si55": 0.33, "H79": -0.12, "Si81": 0.83, "Cl87": -0.34, "mean of all atoms": 0.04}, "gap_eV": {"r²SCAN+rVV10": 1.5, "HSE06-D3(BJ)": 1.94}, "dipole_e_Å": -0.35}, {"state": "the path's end", "is": "a minimum", "energy_eV": -0.34, "lengths_Å": {"Si55–Cl87": 2.09, "Si81–H79": 1.47, "Si55–H79": 3.31, "Si81–Cl87": 3.56}, "bonded_neighbours_Å": {"Si55": "Cl87 2.09, Si47 2.35, Si42 2.36, Si54 2.41", "H79": "Si81 1.47", "Si81": "H79 1.47, Cl88 2.04, Cl86 2.05, Si83 2.35", "Cl87": "Si55 2.09"}, "loewdin_charges_e": {"Si55": 0.36, "H79": -0.1, "Si81": 0.77, "Cl87": -0.24, "mean of all atoms": 0.04}, "gap_eV": {"r²SCAN+rVV10": 1.66, "HSE06-D3(BJ)": 2.1}, "dipole_e_Å": -0.28}, {"state": "the surface after the step", "is": "a minimum", "lengths_Å": {"Si55–Cl87": 2.08}, "bonded_neighbours_Å": {"Si55": "Cl87 2.08, Si47 2.35, Si42 2.35, Si54 2.41", "Cl87": "Si55 2.08"}, "loewdin_charges_e": {"Si55": 0.37, "Cl87": -0.25, "mean of all atoms": 0.04}, "gap_eV": {"r²SCAN+rVV10": 1.67, "HSE06-D3(BJ)": 2.1}, "band_edges_from_the_vacuum_eV": {"r²SCAN+rVV10": {"highest_filled": -5.45, "lowest_empty": -3.78}, "HSE06-D3(BJ)": {"highest_filled": -5.7, "lowest_empty": -3.61}}, "dipole_e_Å": -0.1}, {"state": "the leaving gas", "is": "a molecule of Si₂HCl₅", "lengths_Å": {"Si81–H79": 1.48}, "bonded_neighbours_Å": {"H79": "Si81 1.48", "Si81": "H79 1.48, Cl88 2.04, Cl86 2.04, Si83 2.33"}, "loewdin_charges_e": {"H79": -0.06, "Si81": 0.79, "mean of all atoms": 0.07}, "homo_lumo_gap_eV": {"r²SCAN+rVV10": 5.8, "HSE06-D3(BJ)": 6.53}}], "vibrations_at_its_top": {"method": "r²SCAN+rVV10, harmonic, with imaginary wavenumbers written as negative", "moving_atoms": "H2Cl6Si4", "zero_point_energy_less_the_reactants_eV": -0.0, "wavenumbers_per_cm": [2170, 1731, 1231, 641, 622, 607, 596, 590, 574, 525, 431, 404, 391, 377, 341, 309, 277, 235, 214, 202, 197, 170, 164, 156, 135, 125, 97, 80, 75, 55, 42, 29, 21, 19, 13, -138]}, "positions_Å": {"the saddle": "Si42 6.84 9.42 13.71; Si47 9.62 12.17 13.70; Si54 10.41 8.64 14.91; Si55 8.68 10.34 14.83; H79 8.34 9.82 16.39; Si81 8.15 10.47 17.82; Cl82 6.56 10.47 21.07; Si83 6.46 11.29 19.22; Cl84 6.55 13.32 19.42; Cl85 4.69 10.78 18.35; Cl86 8.08 8.45 18.46; Cl87 7.53 12.21 16.30; Cl88 10.03 11.14 18.28", "the surface after the step": "Si42 6.86 9.43 13.72; Si47 9.59 12.16 13.71; Si54 10.37 8.66 14.94; Si55 8.66 10.36 14.91; Cl87 8.12 10.91 16.84"}}, {"sort": "exchange of its Cl with the face's Si–H", "equation": "Si–H* + Si₂Cl₆ → Si–Si(SiCl₃)Cl₂* + HCl", "reacting_bonds": {"where_the_path's_search_began": "at a SiH bonded to three Si, with that group's own hydrogen", "bonds_to_form": ["H77–Cl86", "Si81–Si53"], "bonds_to_break": ["Si53–H77", "Si81–Cl86"]}, "outcome": "One saddle was found on the path.", "values": [{"quantity": "barrier, from the bound molecule to the highest saddle", "eV": {"r²SCAN+rVV10": 1.88, "HSE06-D3(BJ)": 1.87, "optB88-vdW": 1.79, "rev-vdW-DF2": 1.73, "ωB97M-V": 2.1}, "agreement": "The slab's 5 methods with dispersion span 0.37 eV, or 20% of r²SCAN+rVV10's value."}, {"quantity": "energy of the highest saddle, from the reactants apart", "eV": {"r²SCAN+rVV10": 1.42, "HSE06-D3(BJ)": 1.17, "optB88-vdW": 1.14, "rev-vdW-DF2": 1.27, "ωB97M-V": 1.45}, "agreement": "The slab's 5 methods with dispersion agree on the sign, and span 0.31 eV, or 22% of r²SCAN+rVV10's value."}, {"quantity": "reaction energy with all the products on the surface, from the reactants apart", "eV": {"r²SCAN+rVV10": 0.39, "HSE06-D3(BJ)": 0.01, "optB88-vdW": 0.16, "rev-vdW-DF2": 0.3, "ωB97M-V": 0.21}, "agreement": "The slab's 5 methods with dispersion agree on the sign, and span 0.38 eV, or 97% of r²SCAN+rVV10's value."}, {"quantity": "reaction energy with the by-product in the gas, from the reactants apart", "eV": {"r²SCAN+rVV10": 0.39, "HSE06-D3(BJ)": 0.03, "optB88-vdW": 0.19, "rev-vdW-DF2": 0.29, "ωB97M-V": 0.27}, "agreement": "The slab's 5 methods with dispersion agree on the sign, and span 0.36 eV, or 92% of r²SCAN+rVV10's value."}, {"quantity": "desorption energy of the by-product, which includes the surface's relaxation afterwards, with no barrier searched for", "eV": {"r²SCAN+rVV10": 0.0, "HSE06-D3(BJ)": 0.01, "optB88-vdW": 0.02, "rev-vdW-DF2": -0.02, "ωB97M-V": 0.06}, "agreement": "The slab's 5 methods with dispersion lie on both sides of zero, and span 0.08 eV."}], "states": [{"state": "the saddle", "is": "a saddle", "energy_eV": 1.42, "lengths_Å": {"H77–Cl86": 1.88, "Si81–Si53": 2.73, "Si53–H77": 1.74, "Si81–Cl86": 2.93}, "angles_deg": {"Si53–H77–Cl86": 140, "Si81–Cl86–H77": 32, "H77–Si53–Si81": 36, "Cl86–Si81–Si53": 74}, "imaginary_wavenumber_per_cm": 526, "bonded_neighbours_Å": {"Si53": "H77 1.74, Si44 2.35, Si45 2.35, Si50 2.41, Si81 2.73", "H77": "Si81 1.66, Si53 1.74", "Si81": "H77 1.66, Cl87 2.03, Cl88 2.07, Si83 2.34, Si53 2.73", "Cl86": "none"}, "loewdin_charges_e": {"Si53": 0.18, "H77": 0.05, "Si81": 0.76, "Cl86": -0.49, "mean of all atoms": 0.04}, "gap_eV": {"r²SCAN+rVV10": 1.58, "HSE06-D3(BJ)": 2.02}, "dipole_e_Å": -0.19}, {"state": "the path's end", "is": "a minimum", "energy_eV": 0.39, "lengths_Å": {"H77–Cl86": 1.3, "Si81–Si53": 2.37, "Si53–H77": 3.67, "Si81–Cl86": 3.41}, "bonded_neighbours_Å": {"Si53": "Si81 2.37, Si45 2.37, Si44 2.38, Si50 2.42", "H77": "Cl86 1.30", "Si81": "Cl87 2.07, Cl88 2.08, Si83 2.37, Si53 2.37", "Cl86": "H77 1.30"}, "loewdin_charges_e": {"Si53": 0.01, "H77": 0.25, "Si81": 0.61, "Cl86": -0.15, "mean of all atoms": 0.04}, "gap_eV": {"r²SCAN+rVV10": 1.68, "HSE06-D3(BJ)": 2.11}, "dipole_e_Å": -0.22}, {"state": "the surface after the step", "is": "a minimum", "lengths_Å": {"Si81–Si53": 2.34}, "bonded_neighbours_Å": {"Si53": "Si81 2.34, Si44 2.36, Si45 2.36, Si50 2.41", "Si81": "Cl87 2.06, Cl88 2.07, Si83 2.33, Si53 2.34"}, "loewdin_charges_e": {"Si53": -0.01, "Si81": 0.62, "mean of all atoms": 0.04}, "gap_eV": {"r²SCAN+rVV10": 1.69, "HSE06-D3(BJ)": 2.12}, "band_edges_from_the_vacuum_eV": {"r²SCAN+rVV10": {"highest_filled": -5.6, "lowest_empty": -3.91}, "HSE06-D3(BJ)": {"highest_filled": -5.87, "lowest_empty": -3.75}}, "dipole_e_Å": -0.19}]}], "other_sorts_that_were_searched": [{"sort": "scission of its Si–Cl bond", "equation": "Si₂Cl₆ → Si(SiCl₃)Cl₂* + Cl*", "outcome": "The potential ranked it behind those above, so DFT didn't follow it."}, {"sort": "exchange of its SiCl₃ with the face's Si–H", "equation": "Si–H* + Si₂Cl₆ → Si–SiCl₃* + SiHCl₃", "outcome": "The potential ranked it behind those above, so DFT didn't follow it."}, {"sort": "a swap of its SiCl₃ for the hydrogen of the face's Si–H", "equation": "Si–H* + Si₂Cl₆ → Si–SiCl₃* + SiHCl₃", "outcome": "The potential ranked it behind those above, so DFT didn't follow it."}], "rates": {"about": "Rates are by transition-state theory, from each named method's energies on r²SCAN+rVV10's structures, with a value for each temperature. The spread is the range of the methods' logarithms. rev-vdW-DF2 and optB88-vdW are close kin, so their agreement shows little. Gases are ideal, with their translation, rigid rotation, symmetry number and spin. Calculated vibrations are r²SCAN+rVV10's harmonic ones, of the whole molecule and of the surface's light atoms that it engages. A small imaginary one counts as real, and any under 50 cm⁻¹ is raised to that. Estimated vibrations come from a rule of ours, which turns a gas's rigid motions into soft vibrations and is fitted to calculated ones, so their prefactors are only typical ones. On 919 calculated states, most of them outside that fit, it misses the free energy's thermal part by 12% on average (about 13-fold in a rate at 280 °C), and by far more with bulky ligands, so it's shifted to match a like calculated state where there is one. Every site is taken to cover 0.2 nm², to match the calculated one, to ignore its neighbours and to trap each molecule that strikes it while it's empty. Desorption follows from that by detailed balance. “At once” marks a constant over kT/h, about 10¹³ s⁻¹, where this theory fails and no spread is given. A reaction's rate is how fast an unreacted site is converted for good, if that were its only reaction. A product can fall back until its by-product leaves, or until a further step uses it up, which is assumed to take a second. Only the time that a site spends unreacted is counted, so a rate can exceed that step's. The rate includes the wait for a molecule, so it can't exceed the collisions, and methods that all reach that limit may still differ on the barrier. Tunnelling, other conformers and a weakly bound molecule's free gliding are left out, so the spread isn't the whole error. These are single steps on an ideal face, and not rates of growth.", "celsius": [150, 250, 350, 450], "gas_pressure_Pa": 10, "log10_collisions_with_a_site_per_second": [4.2, 4.1, 4.1, 4.1], "the_whole_molecule": {"vibrations": "calculated", "entropy_of_adsorption_J_per_mol_K_at_250_C_and_1_bar": -177, "desorption": {"log10_rate_constant_per_second": {"r²SCAN+rVV10": ["at once", "at once", "at once", "at once"], "rev-vdW-DF2": ["at once", "at once", "at once", "at once"], "optB88-vdW": [10.7, 12.0, 12.8, "at once"], "HSE06-D3(BJ)": [10.2, 11.6, 12.5, 13.1], "ωB97M-V": [10.8, 12.1, 12.9, "at once"]}}, "log10_share_of_sites_taken_if_it_did_not_react": {"r²SCAN+rVV10": [-8.8, -9.6, -10.2, -10.6], "rev-vdW-DF2": [-8.8, -9.7, -10.3, -10.6], "optB88-vdW": [-6.6, -7.9, -8.7, -9.3], "HSE06-D3(BJ)": [-6.0, -7.4, -8.3, -9.0], "ωB97M-V": [-6.6, -7.9, -8.8, -9.4], "spread": [2.8, 2.3, 2.0, 1.6]}}, "reactions": [{"equation": "Si–H* + Si₂Cl₆ → Si–Cl* + SiH(SiCl₃)Cl₂", "vibrations": "calculated", "over_its_transition_state_from_the_bound_molecule": {"log10_prefactor_per_second_at_250_C": 12.7, "arrhenius_activation_energy_eV_at_250_C": {"r²SCAN+rVV10": 1.5, "rev-vdW-DF2": 1.35, "optB88-vdW": 1.39, "HSE06-D3(BJ)": 1.49, "ωB97M-V": 1.69}, "log10_rate_constant_per_second": {"r²SCAN+rVV10": [-5.2, -1.7, 0.6, 2.2], "rev-vdW-DF2": [-3.4, -0.3, 1.8, 3.3], "optB88-vdW": [-3.9, -0.7, 1.4, 3.0], "HSE06-D3(BJ)": [-5.1, -1.7, 0.6, 2.3], "ωB97M-V": [-7.4, -3.6, -1.0, 0.9], "spread": [4.0, 3.3, 2.8, 2.4]}}, "log10_reverse_rate_constant_per_second": {"r²SCAN+rVV10": [-4.0, -0.9, 1.2, 2.8], "rev-vdW-DF2": [-2.7, 0.2, 2.1, 3.5], "optB88-vdW": [-3.1, -0.1, 1.8, 3.3], "HSE06-D3(BJ)": [-3.9, -0.8, 1.3, 2.8], "ωB97M-V": [-5.8, -2.4, 0.0, 1.7], "spread": [3.1, 2.6, 2.1, 1.8]}, "desorption_of_its_by_product": {"log10_rate_constant_per_second": {"r²SCAN+rVV10": ["at once", "at once", "at once", "at once"], "rev-vdW-DF2": ["at once", "at once", "at once", "at once"], "optB88-vdW": ["at once", "at once", "at once", "at once"], "HSE06-D3(BJ)": [12.7, "at once", "at once", "at once"], "ωB97M-V": ["at once", "at once", "at once", "at once"]}}, "log10_chance_that_a_colliding_molecule_reacts_before_it_leaves": {"r²SCAN+rVV10": [-18.1, -15.5, -13.8, -12.4], "rev-vdW-DF2": [-16.4, -14.1, -12.6, -11.4], "optB88-vdW": [-14.6, -12.7, -11.4, -10.4], "HSE06-D3(BJ)": [-15.3, -13.2, -11.8, -10.8], "ωB97M-V": [-18.3, -15.7, -13.9, -12.5], "spread": [3.7, 3.0, 2.5, 2.1]}, "log10_rate_per_site_per_second_if_it_were_the_only_reaction": {"r²SCAN+rVV10": [-13.9, -11.4, -9.6, -8.4], "rev-vdW-DF2": [-12.2, -10.0, -8.5, -7.4], "optB88-vdW": [-10.4, -8.6, -7.3, -6.3], "HSE06-D3(BJ)": [-11.1, -9.1, -7.7, -6.7], "ωB97M-V": [-14.1, -11.5, -9.8, -8.5], "spread": [3.7, 2.9, 2.5, 2.2]}}, {"equation": "Si–H* + Si₂Cl₆ → Si–Si(SiCl₃)Cl₂* + HCl", "vibrations": "calculated and estimated", "over_its_transition_state_from_the_bound_molecule": {"log10_prefactor_per_second_at_250_C": 12.7, "log10_rate_constant_per_second": {"r²SCAN+rVV10": [-9.1, -4.9, -2.1, 0.0], "rev-vdW-DF2": [-7.2, -3.4, -0.8, 1.0], "optB88-vdW": [-7.9, -4.0, -1.3, 0.6], "HSE06-D3(BJ)": [-8.9, -4.8, -2.0, 0.0], "ωB97M-V": [-11.6, -6.9, -3.8, -1.5], "spread": [4.4, 3.5, 3.0, 2.5]}}, "log10_rate_per_site_per_second_if_it_were_the_only_reaction": {"r²SCAN+rVV10": [-17.8, -14.6, -12.3, -10.7], "rev-vdW-DF2": [-16.1, -13.1, -11.1, -9.6], "optB88-vdW": [-14.5, -11.9, -10.0, -8.7], "HSE06-D3(BJ)": [-14.9, -12.2, -10.3, -8.9], "ωB97M-V": [-18.2, -14.9, -12.6, -10.9], "spread": [3.7, 3.0, 2.6, 2.2]}}]}, "run_times": ["placing of the adsorbate's starts, by geometry alone: 3 s on 4 vCPUs (AMD EPYC).", "relaxations with a learned potential, and not DFT, 2 runs (88 atoms): 2 to 36 s each on one shared H100.", "anneals by molecular dynamics, and relaxations with a learned potential, and not DFT, 3 runs (80 to 88 atoms): 28 to 58 s each on one shared H100.", "search for poses with the learned potential PET-MAD-S 1.6.0 and D3 (88 atoms): 967 s on 16 vCPUs (AMD EPYC).", "r²SCAN+rVV10 relaxation, with the learned potential PET-MAD choosing the steps, 12 runs (80 to 88 atoms): 30 to 171 s each on 16 vCPUs (AMD EPYC, Intel Xeon).", "r²SCAN+rVV10 single point, with a search for lower electronic states, 13 runs (80 to 88 atoms): 46 to 269 s each on 16 vCPUs (AMD EPYC, Intel Xeon).", "r²SCAN+rVV10 relaxation of a molecule in the DFT code, with the learned potential PET-MAD choosing the steps, 3 runs (2 to 8 atoms): 14 to 69 s each on 8 vCPUs (AMD EPYC, Intel Xeon).", "r²SCAN+rVV10 single point of a molecule in the DFT code, with a search for lower electronic states, 3 runs (2 to 8 atoms): 15 to 99 s each on 8 vCPUs (AMD EPYC, Intel Xeon).", "search for the step's paths with the learned potential PET-MAD and D3(BJ), 5 runs (88 atoms): 1,427 to 4,760 s each on 16 vCPUs (AMD EPYC, Intel Xeon).", "first guesses at the step's saddles with the learned potential PET-MAD and D3(BJ), 5 runs (88 atoms): 216 to 266 s each on 16 vCPUs (AMD EPYC, Intel Xeon).", "searches for saddles and their ends with a learned potential, and not DFT, 15 runs (88 atoms): 8 to 339 s each on one shared H100.", "turning groups about their bonds, with no energies, 5 runs: 3 to 4 s each on 4 vCPUs (AMD EPYC).", "checks of the proposed structures with the learned potential PET-MAD and D3(BJ), 5 runs (88 atoms): 84 to 215 s each on 8 vCPUs (AMD EPYC).", "r²SCAN+rVV10 search for saddles and their ends in the DFT code, with the learned potential PET-MAD choosing the steps, 2 runs (88 atoms): 392 to 1,353 s each on 32 vCPUs (AMD EPYC, Intel Xeon).", "rev-vdW-DF2 single point of a molecule in the DFT code, with a search for lower electronic states, 3 runs (2 to 8 atoms): 11 to 68 s each on 8 vCPUs (AMD EPYC, Intel Xeon).", "optB88-vdW single point of a molecule in the DFT code, with a search for lower electronic states, 3 runs (2 to 8 atoms): 10 to 69 s each on 8 vCPUs (AMD EPYC, Intel Xeon).", "HSE06-D3(BJ) single point of a molecule in the DFT code, with a search for lower electronic states (8 atoms): 11 s on one H200.", "ωB97M-V single point of a molecule in the DFT code, with a search for lower electronic states (8 atoms): 12 s on one H200.", "HSE06-D3(BJ) single point of a molecule in the DFT code, with a search for lower electronic states, 2 runs (2 to 8 atoms): 12 to 91 s each on 8 vCPUs (AMD EPYC, Intel Xeon).", "ωB97M-V single point of a molecule in the DFT code, with a search for lower electronic states, 2 runs (2 to 8 atoms): 28 to 354 s each on 8 vCPUs (AMD EPYC, Intel Xeon).", "rev-vdW-DF2 single point, with a search for lower electronic states, 2 runs (80 to 88 atoms): 31 to 34 s each on 16 vCPUs (AMD EPYC).", "optB88-vdW single point, with a search for lower electronic states, 2 runs (80 to 88 atoms): 37 to 44 s each on 16 vCPUs (AMD EPYC).", "HSE06-D3(BJ) single point, with a search for lower electronic states (80 atoms): 17 s on one H200.", "ωB97M-V single point, with a search for lower electronic states (80 atoms): 43 s on one H200.", "rev-vdW-DF2 single points on 4 structures in the DFT code, with a search for lower electronic states, 2 runs (88 atoms): 170 to 439 s each on 16 vCPUs (AMD EPYC, Intel Xeon).", "optB88-vdW single points on 4 structures in the DFT code, with a search for lower electronic states, 2 runs (88 atoms): 424 to 480 s each on 16 vCPUs (Intel Xeon).", "HSE06-D3(BJ) single points on 4 structures in the DFT code, with a search for lower electronic states, 2 runs (88 atoms): 1,513 to 2,590 s each on 16 vCPUs (Intel Xeon).", "ωB97M-V single points on 4 structures in the DFT code, with a search for lower electronic states, 2 runs (88 atoms): 3,919 to 8,102 s each on 16 vCPUs (AMD EPYC, Intel Xeon).", "r²SCAN+rVV10 force constants by finite differences in the DFT code, 6 runs (80 to 88 atoms): 96 to 1,620 s each on 16 vCPUs (AMD EPYC, Intel Xeon).", "r²SCAN+rVV10 force constants by finite differences in the DFT code, 2 runs (8 atoms): 174 to 356 s each on 8 vCPUs (AMD EPYC, Intel Xeon).", "HSE06-D3(BJ) single point, with a search for lower electronic states (88 atoms): 666 s on 16 vCPUs (Intel Xeon).", "ωB97M-V single point, with a search for lower electronic states (88 atoms): 4,837 s on 16 vCPUs (Intel Xeon).", "single points of a molecule or a capped cluster in HSE06-D3(BJ), ωB97M-V, r²SCAN+rVV10, in a triple-zeta basis, in the DFT code, 7 runs (8 to 22 atoms): 7 to 77 s each on 8 vCPUs (AMD EPYC, Intel Xeon).", "CCSD(T) of a molecule or a capped cluster in a triple-zeta basis, with MP2 in a quadruple-zeta one, in the DFT code, 2 runs (14 atoms): 38 to 103 s each on 8 vCPUs (AMD EPYC, Intel Xeon).", "CCSD(T) of a molecule or a capped cluster in a triple-zeta basis, with MP2 in a quadruple-zeta one, in the DFT code, 2 runs (8 atoms): 29 to 64 s each on 16 vCPUs (AMD EPYC, Intel Xeon).", "CCSD(T) of a molecule or a capped cluster in a triple-zeta basis, with MP2 in a quadruple-zeta one, in the DFT code, 3 runs (22 atoms): 94 to 246 s each on 32 vCPUs (Intel Xeon)."]}